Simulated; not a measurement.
{"material": "amorphous Ga₃₂Si₂₈W₂₀Zn₂₀ oxide", "nominal_atomic_percent": {"Ga": 11.27, "O": 64.79, "Si": 9.86, "W": 7.04, "Zn": 7.04}, "how_its_cells_were_made": "The learned potential PET-MAD-S 1.6 cooled 6 melts of about 100 atoms (starting temperature 3400 to 4300 K) at 75 to 96 K/ps, with its pressure corrected to DFT's, to 45% of their starting temperature, and then to 300 K in a few ps. VASP, in r²SCAN+rVV10 without spin, then relaxed each glass's atoms and volume at 0 K. Springs kept the hot anions from pairing. So fast a quench leaves more disorder than a real glass has, and the composition may really crystallise or unmix.", "cell": "Number 4 of 6. One cell's values scatter about the glass's.", "atoms_in_the_cell": {"Ga": 12, "O": 66, "Si": 10, "W": 7, "Zn": 7}, "structure": {"method": "A learned potential's quench, last relaxed in r²SCAN+rVV10 by our DFT code.", "cubic_cell_side_angstrom": 11.176, "positions_angstrom": {"Ga": [[10.74, 1.06, 7.16], [1.98, 10.13, 6.22], [10.97, 4.49, 7.36], [8.03, 0.02, 5.48], [3.53, 2.08, 2.11], [4.94, 9.47, 2.95], [6.56, 10.92, 8.78], [4.81, 2.55, 5.28], [9.0, 9.4, 7.65], [4.92, 10.59, 6.11], [9.11, 8.42, 4.74], [9.35, 1.57, 3.19]], "O": [[6.48, 6.86, 8.74], [11.06, 1.24, 3.97], [0.36, 10.82, 2.05], [11.11, 6.67, 10.45], [6.68, 10.84, 6.79], [8.22, 8.43, 6.34], [1.91, 1.98, 0.49], [5.56, 9.45, 9.46], [0.88, 8.24, 1.97], [10.83, 6.03, 6.42], [2.27, 5.89, 6.07], [7.96, 9.74, 9.1], [1.13, 8.46, 6.66], [2.59, 4.6, 10.42], [7.96, 2.14, 8.35], [0.43, 9.43, 10.82], [5.91, 3.87, 8.62], [3.23, 2.8, 8.69], [5.31, 6.81, 6.3], [9.51, 10.93, 6.66], [1.29, 0.51, 7.01], [7.86, 7.26, 4.04], [9.6, 4.38, 8.61], [5.03, 5.28, 1.86], [6.89, 0.57, 10.64], [10.35, 1.22, 8.97], [8.35, 0.6, 1.9], [2.39, 1.13, 3.11], [4.64, 1.59, 0.67], [2.11, 7.52, 4.17], [3.58, 9.72, 6.9], [6.39, 2.43, 6.33], [5.76, 10.99, 2.24], [8.56, 10.04, 4.03], [5.63, 7.08, 11.16], [8.27, 1.68, 4.69], [6.84, 2.73, 1.43], [2.87, 3.86, 1.77], [7.26, 5.0, 6.75], [8.8, 2.79, 10.97], [5.56, 9.59, 4.67], [10.38, 8.55, 8.53], [3.98, 5.47, 8.36], [7.48, 4.63, 3.89], [10.65, 2.83, 6.5], [0.37, 4.59, 1.4], [9.69, 5.83, 2.8], [0.1, 3.29, 10.21], [4.85, 2.59, 3.45], [4.56, 4.26, 6.09], [1.42, 4.52, 8.09], [9.71, 3.23, 2.64], [7.39, 6.11, 1.71], [5.5, 1.28, 8.6], [4.05, 1.03, 5.88], [2.39, 3.21, 5.55], [1.39, 10.29, 4.51], [7.08, 9.17, 0.57], [8.5, 7.55, 10.29], [3.23, 9.25, 2.44], [10.77, 7.83, 4.48], [3.5, 5.13, 3.95], [2.83, 6.6, 1.84], [0.45, 4.59, 4.04], [5.57, 7.79, 2.59], [9.75, 8.95, 1.07]], "Si": [[2.84, 4.41, 8.78], [10.64, 4.52, 2.78], [8.13, 5.93, 3.15], [1.1, 0.24, 3.41], [3.11, 4.68, 5.44], [3.46, 5.24, 2.37], [2.31, 7.95, 2.62], [0.14, 9.46, 1.26], [5.88, 6.67, 1.53], [6.41, 2.51, 7.96]], "W": [[1.36, 3.62, 0.21], [6.61, 1.01, 1.14], [9.44, 2.75, 9.4], [5.79, 5.65, 7.58], [0.89, 7.1, 5.56], [10.28, 8.13, 10.28], [6.74, 8.29, 10.23]], "Zn": [[2.69, 1.84, 7.07], [6.43, 7.96, 5.31], [0.62, 2.87, 4.83], [6.14, 3.85, 2.78], [7.8, 3.54, 5.49], [4.31, 2.01, 10.04], [8.29, 9.77, 2.06]]}}, "density": {"method": "The volume that VASP's r²SCAN+rVV10 gave after the learned potential's quench.", "known_error": "It was 4% from the measured density (root mean square) in 45 oxide glasses and dense films.", "g_per_cm3": 4.66}, "thermal_conductivity": {"method": "Calculated by the harmonic theory of Allen and Feldman, in r²SCAN+rVV10 without spin, by our plane-wave PAW DFT code. That relaxed the cell's atoms again at its volume, to 0.003 eV/Å, and found its force constants by perturbation theory, at 500 eV and Γ. They were interpolated to 4×4×4 wavevectors, with the long-ranged forces of the Born charges. A mode's diffusivity sums its couplings to the others by the heat flux, and we gave that sum's delta function a Gaussian's standard deviation of 1.2 meV, which is four spacings of the lower half of the modes. The modes have Bose–Einstein statistics, and the structure is frozen at every temperature. Anharmonicity, the long free paths of sound waves, any electrons' heat and a film's interfaces are left out.", "known_error": "It usually reads low, and it failed its check on films. For about 55 bulk oxide glasses at room temperature, it gave a median 0.8 of the measured value, and 0.65 to 1.1 for eight in ten. About a quarter of those were measured as diffusivities, which we multiplied by our own heat capacities. For 19 oxide and nitride films the median was 0.8 too, but that range was 0.5 to 1.6, and it predicted the changes between one laboratory's films no better than assuming none. In–Zn and In–Ga–Zn oxides read 0.45 to 0.75, and no oxide of Hf or Zr could be checked. Other temperatures are nearly unchecked, and the cold values can be much lower still, as Si₃N₄'s was at 100 K.", "at_300_k_w_per_m_k": 0.605, "along_x_y_and_z_at_300_k_w_per_m_k": [0.626, 0.584, 0.606], "by_temperature_w_per_m_k": {"100 K": 0.357, "150 K": 0.46, "200 K": 0.526, "250 K": 0.571, "300 K": 0.605, "400 K": 0.65, "500 K": 0.677, "600 K": 0.695}}, "dielectric_response": {"method": "Perturbation theory in r²SCAN+rVV10 by our DFT code, on a shifted 2×2×2 mesh, with the ions' part from the harmonic modes at Γ. One soft mode can dominate that part in a cell.", "known_error": "These weren't themselves checked against measurements. In 356 oxide cells both constants were a median 2% above those of a method in VASP, whose static constant erred by about 25% against measured oxides. That one was 1.6 to 1.8 times too high for five of nine films with much La or Zr, and only 0.4 to 0.6 of the four highest measured constants, those of Nb₂O₅, SrTa₂O₆, LaLuO₃ and a bismuth borate.", "electronic_dielectric_constant": 3.17, "static_dielectric_constant": 8.96, "mean_born_charges_e": {"Ga": 2.96, "O": -1.85, "Si": 3.46, "W": 5.26, "Zn": 2.15}}, "run_times": ["r²SCAN+rVV10 relaxation, perturbation theory with a field and Allen–Feldman sums in our DFT code (102 atoms): 884 s on 16 vCPUs (AMD EPYC)."]}